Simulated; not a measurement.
{"formula": "Ba2ZrO4", "space_group": "I4/mmm", "property": "phonon-limited carrier mobility", "of": {"carriers": "electrons"}, "method": {"name": "An attempt at the iterated Boltzmann equation with all phonons and electron–phonon matrix elements in PBEsol at the structure given, dipoles and quadrupoles included, on bands that our own script fitted to HSE06's, without spin–orbit coupling", "program": "ABINIT 10.8.3, and our DFT code for HSE06's bands", "known_error": "In our tests it found imaginary phonons in several crystals that exist at 300 K, among them halides of silver and thallium, and cubic perovskites."}, "notes": ["In an oxide whose conduction band is made of d states, as this one's may be, the electrons drag a distortion of the lattice along. This calculation leaves that out, and gave two such oxides five and eight times their measured mobilities.", "The remaining notes are on the crystal's structure and ground state.", "The gap in r²SCAN is typically 20 to 30% too narrow, by our tests."], "caution": "Some of these results are doubtful; see the notes after them.", "structure": {"cell": {"a": 4.196, "c": 13.475}, "sites": [["Ba", "4e", 0, 0, 0.3526], ["Zr", "2a", 0, 0, 0], ["O", "4c", 0, 0.5, 0], ["O", "4e", 0, 0, 0.1572]], "relaxed_in": "r²SCAN", "starting_structure": "a calculated one from the Materials Project"}, "values": {"drift_mobility_300K_cm2_per_V_s": null}, "ground_state": {"method": "r²SCAN", "program": "our DFT code", "energy_above_hull_meV_per_atom": 0, "magnetic_order": "none"}, "notes_on_the_results": {"notes": ["No value is given, since the crystal has imaginary phonons in PBEsol at this structure, which wasn't relaxed in PBEsol. The crystal may distort, or be held by its atoms' own motion, or PBEsol may be wrong at this structure.", "The run's numbers follow all the same, and may be far off. Its mobility at 300 K came out at 38 cm²/(V s) as a mean over directions, with 56 in the basal plane and 0.98 along c. The imaginary phonons, which reach about 5.4i meV, are left out of the scattering. Real phonons near zero energy scatter too strongly, since nothing here stiffens them as the atoms' own motion would at 300 K.", "The electrons lie in one valley at Γ.", "Averaged over the electrons at 300 K, their conductivity mass is 0.53 mₑ as a mean over directions and their density-of-states mass 1.28 mₑ. The mobility and that conductivity mass imply that they lose their momentum every 11 fs.", "With PBEsol's gap widened by 1.58 eV to HSE06's, the electronic permittivity is 4.0 as a mean over directions. The highest phonon has 95 meV.", "With a third as many wavevectors for the carriers, the mobility is 17% lower, so a finer mesh would probably raise it further."]}, "run_times": {"this_property": ["ABINIT, PBEsol search for band valleys with its ground state (7 atoms): 7.2 min on 32 vCPUs (Intel Xeon).", "ABINIT, PBEsol DFPT electron–phonon coupling with its ground state and iterative Boltzmann mobilities, completed despite an imaginary phonon (7 atoms, 4×4×4 q-mesh, k-meshes up to 32×32×32 near the band edge): 4.7 h on 60 vCPUs (AMD EPYC)."]}}